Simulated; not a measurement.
{"formula": "NiCoMnF6", "space_group": "P4_2nm", "property": "band gap", "method": {"name": "HSE06, without phonons or spin–orbit coupling", "program": "dft", "known_error": "In our tests on 44 magnetic insulators of 3d metals, HSE06 missed the measured gap, mostly an edge of absorption, by 0.7 eV on average, and was usually too wide."}, "notes": ["Excitations within a partly filled d shell can absorb light far below this gap.", "The remaining notes are on the crystal's structure and ground state.", "r²SCAN+U can choose the wrong magnetic order, or give one to a crystal that really has none."], "structure": {"cell": {"a": 4.753, "c": 9.537}, "sites": [["Ni", "2a", 0, 0, 0], ["Co", "2a", 0, 0, 0.334], ["Mn", "2a", 0, 0, 0.6665], ["F", "4c", 0.1892, 0.1892, 0.1642], ["F", "4c", 0.1987, 0.1987, 0.8402], ["F", "4c", 0.202, 0.202, 0.4963]], "relaxed_in": "r²SCAN+U (U = 2.4 eV on Ni, 2.3 eV on Co and 1.7 eV on Mn)", "starting_structure": "a calculated one from the Alexandria database"}, "values": {"band_gap_eV": 4.86, "gap_type": "direct", "valence_top_at": "R", "conduction_bottom_at": "R", "least_direct_gap_eV": 4.86, "sizes_of_the_largest_moments_within_atomic_spheres_μB": {"Mn": 4.25, "Co": 2.65, "Ni": 1.76}}, "ground_state": {"method": "r²SCAN+U", "program": "dft", "energy_above_hull_meV_per_atom": 3, "band_gap_eV": 3.45, "magnetic_order": "antiferromagnetic"}, "notes_on_the_results": {"notes": ["The conduction bands are as low at X, to within 0.01 eV."]}, "run_times": {"this_property": ["HSE06 single point with band energies (18 atoms, 32 k-points, bands at 1 k-point, spin-polarised): 78 s on 16 vCPUs (AMD EPYC)."]}}